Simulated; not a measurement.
{"material": "amorphous Si₆₆Y₂₇Mg₇ oxynitride with 30% N", "family": "silicate glasses and oxynitrides", "design": {"base": "Si", "second": "Mg", "second_percent": 7, "third": "Y", "third_percent": 27, "fourth": null, "fourth_percent": 0, "nitrogen": 30}, "nominal_atomic_percent": {"Mg": 2.73, "N": 18.29, "O": 42.67, "Si": 25.77, "Y": 10.54}, "method": "One cell of this glass, which learned potentials quenched from the melt and DFT then relaxed. One cell's values scatter about the glass's. Springs kept the hot anions from pairing. So fast a quench leaves more disorder than a real glass has, and the composition may really crystallise or unmix. VASP then calculated the cells in r²SCAN+rVV10 at one k-point, without spin. A cell counts as relaxed if no force is over 0.15 eV/Å. A learned potential proposes how the ions follow a strain or a field, and directions in which it slides are pinned. That can leave one cell's modulus a fifth too high. The moduli are Voigt's averages, an upper bound. Neighbours are counted within 1.32 times the cation's usual distance to its three nearest anions, and their means are over the cations. The mean bond length averages each kind of bond's median. The formation energy is from the elements' crystals and molecules, whose runs had their own cutoff and k-meshes, with no correction. The electrons' responses are plain r²SCAN's. The spectrum is of independent electrons on a finer mesh, with the empty bands raised by HSE06's shift. Tauc's line is fitted where α is 30,000 to 200,000 per cm, and no gap is given where it ends well below the cells' lowest transitions. The index is at 633 nm, from ε∞ in a finite field, with that spectrum's dispersion.", "check_against_measurements": {"summary": "Against measurements on dense films and bulk glasses of oxides and oxynitrides, this method's mean error, and its root-mean-square error in a change, were: density 1% low and 5% (45 cases); Young's modulus 18% low and 21% (29 cases); index 1% high and 3% (34 cases); dielectric constant κ 3% low and 37% (76 cases); Tauc gap 13% low and 23% (31 cases, and 1 with no value). Over amorphous materials of all sorts, they were 1% high and 2% for 50 bond lengths, and 1% high and 13% for 53 coordination numbers. No formation energy or thermal conductivity was compared.", "properties": {"density": {"bar": "met", "least_change_taken_as_resolved": "12%"}, "Young's modulus": {"bar": "missed, with an error in a change of 21% (23% among films), against a bar of 11% and 64% for predicting no change", "least_change_taken_as_resolved": "26%"}, "refractive index": {"bar": "missed, with an error in a change of 4.1% among films, against a bar of 3.5% and 19% for predicting no change", "least_change_taken_as_resolved": "7%"}, "dielectric constant κ": {"bar": "missed, with an error in a change of 37% (45% among films), against a bar of 15% and 90% for predicting no change", "least_change_taken_as_resolved": "45%"}, "Tauc gap": {"bar": "missed, with an error in a change of 23%, against a bar of 9% and 39% for predicting no change", "least_change_taken_as_resolved": "26%"}, "mean bond length": {"bar": "missed, with an error in a change of 2.7% among films, against a bar of 2% and 22% for predicting no change", "least_change_taken_as_resolved": "4%"}, "mean coordination number": {"bar": "missed, with an error in a change of 13% (15% among films), against a bar of 10% and 69% for predicting no change", "least_change_taken_as_resolved": "17%"}}}, "atoms_in_the_cell": {"Mg": 2, "N": 19, "O": 44, "Si": 27, "Y": 11}, "density_g_per_cm3": 3.501, "youngs_modulus_gpa": 130.842, "mean_coordination": 4.625, "mean_bond_length_angstrom": 1.941, "formation_energy_ev_per_atom": -2.624, "static_dielectric_constant": 9.291, "refractive_index": 1.824, "tauc_gap_ev": 5.118, "bulk_modulus_gpa": 97.666, "shear_modulus_gpa": 51.241, "electronic_dielectric_constant": 3.248, "hse06_gap_between_levels_at_gamma_ev": 4.864, "failures": [], "structure_from_the_learned_potential": {"cubic_cell_side_angstrom": 10.952, "positions_angstrom": {"Mg": [[10.714, 6.021, 1.535], [2.53, 7.218, 0.974]], "N": [[7.581, 4.462, 4.434], [4.974, 6.83, 8.672], [2.838, 0.932, 0.754], [4.537, 9.285, 4.016], [6.712, 5.144, 7.182], [1.211, 1.608, 9.6], [9.712, 4.398, 2.24], [1.449, 3.083, 7.07], [10.449, 1.837, 3.241], [9.83, 7.345, 10.756], [7.446, 6.462, 9.859], [0.656, 7.954, 1.627], [3.119, 0.861, 7.928], [2.543, 9.988, 5.844], [4.088, 9.36, 8.18], [4.576, 3.495, 4.984], [9.897, 7.923, 3.938], [4.855, 0.374, 5.929], [9.921, 5.243, 8.813]], "O": [[3.287, 3.751, 2.627], [9.011, 9.688, 8.627], [5.238, 2.129, 9.119], [7.381, 2.707, 10.583], [5.724, 4.558, 9.971], [0.863, 5.752, 6.935], [6.912, 4.337, 1.983], [5.374, 10.776, 0.978], [1.366, 9.248, 8.148], [9.56, 6.911, 6.561], [5.182, 2.431, 0.893], [2.111, 4.637, 4.95], [8.523, 9.231, 5.97], [1.878, 8.249, 3.888], [7.23, 2.692, 6.431], [1.564, 5.432, 1.394], [6.757, 8.663, 7.774], [5.15, 6.596, 3.656], [8.132, 6.495, 2.359], [3.985, 5.789, 0.993], [0.164, 10.192, 3.226], [3.353, 5.103, 7.269], [5.942, 8.952, 10.215], [0.975, 2.665, 1.309], [6.64, 0.416, 3.995], [3.465, 7.443, 5.867], [4.349, 0.986, 3.062], [2.076, 2.152, 4.406], [8.544, 9.177, 1.931], [0.074, 9.104, 5.933], [3.521, 8.94, 0.462], [7.133, 8.321, 3.915], [0.582, 0.592, 7.078], [9.107, 1.139, 5.486], [9.471, 4.324, 6.312], [9.706, 2.159, 0.521], [9.276, 1.898, 7.972], [7.737, 1.632, 2.124], [1.644, 7.615, 10.131], [0.192, 9.837, 10.59], [2.878, 3.595, 10.9], [8.263, 0.229, 10.812], [5.749, 8.204, 1.701], [7.332, 0.225, 7.27]], "Si": [[5.806, 2.935, 10.325], [9.74, 8.207, 5.631], [1.111, 9.987, 6.757], [1.983, 4.572, 6.61], [5.599, 8.091, 3.406], [3.758, 10.574, 6.97], [8.21, 4.852, 2.891], [5.136, 10.922, 4.338], [5.06, 9.245, 0.621], [0.44, 8.595, 3.144], [1.965, 2.238, 0.023], [10.358, 2.863, 1.92], [3.059, 3.458, 4.249], [9.098, 6.265, 9.726], [8.142, 1.669, 0.583], [4.39, 1.063, 1.375], [7.938, 9.686, 7.416], [8.266, 1.468, 6.832], [7.762, 4.285, 6.117], [5.41, 8.453, 8.641], [3.088, 8.681, 4.892], [6.28, 5.709, 8.759], [10.19, 5.547, 7.24], [2.902, 4.596, 1.262], [1.669, 1.69, 7.941], [0.33, 8.239, 10.929], [8.452, 7.979, 3.007]], "Y": [[6.154, 2.78, 3.413], [2.456, 10.299, 9.812], [6.115, 5.961, 0.865], [8.229, 9.002, 10.65], [10.077, 0.644, 9.505], [8.875, 0.213, 3.475], [2.741, 7.25, 8.081], [1.509, 0.884, 2.781], [4.921, 5.695, 5.673], [4.835, 2.329, 7.018], [10.879, 2.455, 5.417]]}}, "structure_relaxed_by_dft": {"cubic_cell_side_angstrom": 10.932, "positions_angstrom": {"Mg": [[10.696, 6.016, 1.52], [2.533, 7.213, 0.996]], "N": [[7.566, 4.477, 4.421], [4.969, 6.815, 8.666], [2.838, 0.934, 0.745], [4.518, 9.27, 4.009], [6.709, 5.135, 7.173], [1.192, 1.61, 9.591], [9.697, 4.397, 2.221], [1.438, 3.082, 7.064], [10.429, 1.837, 3.231], [9.831, 7.309, 10.73], [7.441, 6.446, 9.848], [0.656, 7.946, 1.629], [3.108, 0.859, 7.927], [2.533, 9.973, 5.845], [4.076, 9.348, 8.186], [4.565, 3.5, 4.974], [9.878, 7.895, 3.937], [4.838, 0.39, 5.916], [9.893, 5.198, 8.792]], "O": [[3.273, 3.729, 2.613], [8.995, 9.66, 8.595], [5.246, 2.117, 9.098], [7.378, 2.707, 10.556], [5.709, 4.552, 9.959], [0.862, 5.753, 6.925], [6.898, 4.332, 1.976], [5.38, 10.772, 0.97], [1.35, 9.22, 8.143], [9.532, 6.901, 6.567], [5.176, 2.445, 0.893], [2.087, 4.623, 4.938], [8.499, 9.222, 5.944], [1.872, 8.211, 3.893], [7.212, 2.692, 6.38], [1.556, 5.424, 1.385], [6.731, 8.644, 7.739], [5.138, 6.577, 3.642], [8.118, 6.491, 2.331], [3.981, 5.784, 0.999], [0.166, 10.171, 3.239], [3.351, 5.088, 7.261], [5.942, 8.924, 10.199], [0.979, 2.667, 1.305], [6.641, 0.387, 3.985], [3.471, 7.434, 5.868], [4.356, 0.994, 3.056], [2.076, 2.137, 4.4], [8.536, 9.162, 1.928], [0.069, 9.086, 5.921], [3.521, 8.93, 0.478], [7.123, 8.295, 3.92], [0.576, 0.591, 7.081], [9.096, 1.124, 5.469], [9.466, 4.318, 6.278], [9.697, 2.149, 0.515], [9.251, 1.916, 7.947], [7.725, 1.637, 2.118], [1.659, 7.616, 10.128], [0.163, 9.821, 10.577], [2.875, 3.595, 10.863], [8.241, 0.223, 10.779], [5.757, 8.207, 1.707], [7.307, 0.232, 7.251]], "Si": [[5.802, 2.933, 10.307], [9.716, 8.19, 5.625], [1.101, 9.964, 6.754], [1.976, 4.567, 6.601], [5.587, 8.079, 3.405], [3.759, 10.559, 6.968], [8.201, 4.851, 2.878], [5.129, 10.903, 4.331], [5.064, 9.238, 0.621], [0.437, 8.573, 3.149], [1.959, 2.24, 0.022], [10.344, 2.862, 1.908], [3.05, 3.451, 4.237], [9.089, 6.224, 9.715], [8.131, 1.663, 0.576], [4.387, 1.073, 1.371], [7.912, 9.67, 7.392], [8.243, 1.473, 6.806], [7.753, 4.288, 6.098], [5.398, 8.436, 8.632], [3.077, 8.668, 4.891], [6.271, 5.7, 8.75], [10.171, 5.531, 7.228], [2.894, 4.587, 1.255], [1.662, 1.692, 7.94], [0.331, 8.225, 10.916], [8.438, 7.962, 3.003]], "Y": [[6.155, 2.775, 3.417], [2.446, 10.272, 9.799], [6.104, 5.965, 0.873], [8.236, 8.974, 10.632], [10.052, 0.648, 9.468], [8.853, 0.194, 3.462], [2.726, 7.233, 8.085], [1.51, 0.873, 2.775], [4.918, 5.696, 5.673], [4.812, 2.343, 7.011], [10.861, 2.445, 5.404]]}}, "run_times": ["melt and quench on the learned potential PET-MAD-S 1.6 (with VASP's single points, to correct its pressure), 6 runs (100 to 105 atoms): 8,613 to 8,938 s each on 4 vCPUs (AMD EPYC).", "r²SCAN+rVV10 relaxation in VASP, 6 runs (100 to 105 atoms): 215 to 1,103 s each on 16 vCPUs (AMD EPYC, Intel Xeon).", "r²SCAN response to a field in VASP, 4 runs (100 to 103 atoms): 1,308 to 2,263 s each on 16 vCPUs (AMD EPYC).", "r²SCAN+rVV10 force constants in VASP, 4 runs (100 to 103 atoms): 480 to 881 s each on 16 vCPUs (AMD EPYC, Intel Xeon).", "r²SCAN+rVV10 elastic constants in VASP, 6 runs (100 to 105 atoms): 691 to 967 s each on 16 vCPUs (AMD EPYC, Intel Xeon).", "HSE06 levels in VASP, 4 runs (100 to 103 atoms): 180 to 360 s each on 16 vCPUs (AMD EPYC, Intel Xeon).", "r²SCAN optical spectrum in VASP, 4 runs (100 to 103 atoms): 460 to 747 s each on 16 vCPUs (AMD EPYC, Intel Xeon)."]}